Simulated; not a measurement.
{"formula": "Cu8Fe2O5(PO4)4", "space_group": "C2", "property": "refractive index and optical absorption", "method": {"name": "r²SCAN+U by independent particles, moved to HSE06's gap, without excitons, local fields, phonons or spin–orbit coupling", "program": "dft", "known_error": "We have no test on magnets, and in our tests on 54 other crystals with direct gaps over 1.2 eV, it missed the refractive index measured below the gap by 3% on average."}, "notes": ["The onsets share the error of HSE06's gap. In our tests on 44 magnetic insulators of 3d metals, HSE06 missed the measured gap, mostly an edge of absorption, by 0.7 eV on average, and was usually too wide.", "The remaining notes are on the crystal's structure and ground state.", "r²SCAN binds monovalent Cu in oxides too weakly against divalent Cu and the metal, by about 0.1 eV for each Cu atom in our test against measurement. So it makes Cu₂O unstable against CuO and Cu, though the real one is stable.", "r²SCAN+U can choose the wrong magnetic order, or give one to a crystal that really has none."], "caution": "Some of these results are doubtful; see the notes after them.", "values": {"refractive_index_at_long_wavelengths": 2.0, "electronic_permittivity": 4.01, "refractive_index_at_589_nm": 2.18, "refractive_index_at_589_nm_by_polarisation": {"along b": 2.1, "at 9° from a": 2.15, "nearly perpendicular to the ab plane": 2.3}, "birefringence_at_long_wavelengths": 0.111, "birefringence_at_589_nm": 0.194, "abbe_number": null, "onset_of_direct_absorption_at_1_per_μm_eV": 2.39, "onset_above_band_gap_eV": 0.01, "onset_of_direct_absorption_at_10_per_μm_eV": 2.74, "direct_absorption_at_589_nm_per_μm": 0, "efficiency_of_an_ideal_solar_cell_0.5_μm_thick_by_direct_absorption_percent": 14.4}, "structure": {"cell": {"a": 15.93, "b": 5.977, "c": 9.55, "beta": 114.24}, "sites": [["Cu", "4c", 0.0309, 0, 0.8191], ["Cu", "4c", 0.1104, 0.2522, 0.4439], ["Cu", "4c", 0.1202, 0.7626, 0.4492], ["Cu", "4c", 0.127, 0.9886, 0.1303], ["Fe", "4c", 0.2466, 0.2615, 0.0002], ["P", "4c", 0.0832, 0.5185, 0.7083], ["P", "4c", 0.2287, 0.5168, 0.2775], ["O", "2a", 0, 0.0693, 0], ["O", "4c", 0.025, 0.3094, 0.6883], ["O", "4c", 0.0299, 0.7372, 0.684], ["O", "4c", 0.0996, 0.0052, 0.3056], ["O", "4c", 0.1262, 0.51, 0.5873], ["O", "4c", 0.1566, 0.5164, 0.3438], ["O", "4c", 0.1595, 0.0069, 0.9494], ["O", "4c", 0.1604, 0.5159, 0.8758], ["O", "4c", 0.1715, 0.0154, 0.5977], ["O", "4c", 0.2155, 0.309, 0.177], ["O", "4c", 0.2176, 0.7302, 0.18]], "relaxed_in": "r²SCAN+U (U = 2.5 eV on Fe)", "starting_structure": "a calculated one from the Materials Project"}, "ground_state": {"method": "r²SCAN+U", "program": "dft", "energy_above_hull_meV_per_atom": 24, "magnetic_order": "antiferromagnetic"}, "notes_on_the_results": {"notes": ["Every transition is moved up by 1.41 eV, which makes the least direct gap 2.38 eV, as in HSE06. That is also its band gap.", "The transition across r²SCAN+U's least direct gap is forbidden or nearly so: its Kane energy 2|p|²/m is under 0.01 eV. No transition at that point up to 3.0 eV higher has a mean Kane energy of 1 eV.", "The polarisations' onsets lie close together: their spread, from where one reaches 1 per μm to where all do, is 0.03 eV.", "Up to 9 eV, the mean ε₂, smoothed, has peaks of 3.5 at 3.2 eV and 1.6 at 6.4 eV.", "The mean index rises by 0.2701 from 656 to 486 nm, for an Abbe number of 4.4, which doesn't count, since the crystal absorbs at or near those wavelengths.", "Sunlight (AM1.5G) offers 7.8 mA/cm² above the band gap of 2.38 eV, of which a film 500 nm thick on a mirror, with no reflection at its front, absorbs 7.5. With only the radiative loss of a perfect absorber with that gap, a film's efficiency would be 14.4%. That is as uncertain as the absorption near the edge.", "The shift exceeds the gap that it corrects, so the strength of the absorption near the edge is uncertain. Where that absorption is strong, the index is uncertain too, even at long wavelengths. In a magnet one shift for all transitions is crude, and those within an ion's own shell, which colour many such crystals, are missing.", "The remaining notes are on the crystal's structure and ground state.", "The crystal's relaxation began in space group C2/m with 35 atoms in the primitive cell, and didn't keep that symmetry.", "The crystal has moments on Cu, which has no U, and in our tests on such compounds the gap in r²SCAN+U was typically a third of HSE06's."]}, "run_times": {"this_property": ["HSE06 single point with band energies (70 atoms, 9 k-points, bands at 2 k-points, spin-polarised): 2.9 min on 32 vCPUs (AMD EPYC).", "r²SCAN+U single point with independent-particle optics (70 atoms, 64 k-points, 207 empty bands, spin-polarised): 1.7 h on 32 vCPUs (AMD EPYC).", "r²SCAN+U single point with independent-particle optics (70 atoms, 64 k-points, 1 k-point for the optics, 106 empty bands, spin-polarised): 16 min on 16 vCPUs (AMD EPYC).", "Together these used 59 vCPU-hours."]}}